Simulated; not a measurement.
{"formula": "Y3BBi", "space_group": "Pm-3m", "property": "electric field gradients and quadrupole couplings", "method": {"name": "r²SCAN+rVV10", "program": "dft", "known_error": "In our tests on 74 crystals, 83 quadrupole couplings of various elements lay typically 10% from the measured ones, and within 25% four times in five, though small ones can be far off."}, "notes": ["The gradients are for atoms at rest. Vzz is the tensor's principal value of largest size.", "Spin–orbit coupling is left out, which can move the gradients at and beside Bi. In our tests it moved some heavy elements' by next to nothing, and Bi's in Bi₂Se₃ by over half."], "values": {"sites": {"Y": {"Vzz_1e21_V_per_m2": -27.1, "asymmetry": 0.0, "Vzz_axis": "along ⟨100⟩ (towards a neighbouring B)"}, "B": {"Vzz_1e21_V_per_m2": 0.0}, "Bi": {"Vzz_1e21_V_per_m2": 0.0}}}, "structure": {"cell": {"a": 5.02}, "sites": [["Y", "3c", 0, 0.5, 0.5], ["B", "1b", 0.5, 0.5, 0.5], ["Bi", "1a", 0, 0, 0]], "relaxed_in": "r²SCAN+rVV10", "starting_structure": "a calculated one from the Alexandria database"}, "ground_state": {"method": "r²SCAN+rVV10", "program": "dft", "energy_above_hull_meV_per_atom": 69, "magnetic_order": "none"}, "notes_on_the_results": {"notes": ["Among the atoms of Y, Vzz lies along 3 different directions."]}, "run_times": {"this_property": ["r²SCAN+rVV10 single point with electric field gradients, 2 runs (5 atoms): 18 s (1,458 k-points) and 26 s (3,456 k-points) on 4 vCPUs (Intel Xeon)."]}}